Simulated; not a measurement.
{"formula": "TaNiZn", "space_group": "Pmma", "property": "relaxed structure and formation energy", "method": {"name": "r²SCAN", "program": "dft", "known_error": "On alloys and other crystals with few anions or none in our tests, it missed measured formation enthalpies by 0.05 eV per atom and volumes by 1.5% on average. Its competing phases and elements may have used any of our builds. Put on one zero, their energies agreed within 0.13 meV per atom in nine of ten, but about one magnetic run in fifty ended in another state."}, "notes": ["A learned potential took the relaxation's first steps, and DFT finished it. No distortion of lower symmetry was looked for, except any that an order of spins or orbitals brings, so the crystal may be unstable against one.", "The values with spin–orbit coupling rest on a further run, with no atom moved. All the others leave it out.", "The hull is built from a list of measured and predicted phases of these elements, in the same method. Most of those were relaxed by a learned potential and then loosely by DFT, which in a few left the potential's cell as it was.", "In our tests the cohesive energies of 22 transition metals missed by 0.4 eV per atom on average, and a compound carries its elements' errors in proportion.", "The states at the Fermi level are averaged over about 0.1 eV.", "The formation energy is relative to bcc Ta, ferromagnetic fcc Ni and hcp Zn.", "Our list of phases has no other structure of this formula, so none was compared."], "values": {"formation_energy_eV_per_atom": -0.171, "energy_above_hull_meV_per_atom": 70, "cohesive_energy_eV_per_atom": 4.86, "band_gap_eV": 0.0, "states_at_fermi_level_per_eV_per_atom": 0.44, "unenhanced_sommerfeld_coefficient_mJ_per_K2_per_mol_of_atoms": 1.03, "density_g_per_cm3": 12.17, "volume_Å3_per_atom": 13.88, "magnetic_order": "none", "formation_energy_with_spin_orbit_eV_per_atom": -0.17, "band_gap_with_spin_orbit_eV": 0.0, "states_at_fermi_level_with_spin_orbit_per_eV_per_atom": 0.44, "dimensions_of_bonding": 3, "is_polar": false, "nearest_neighbours_Å": {"Ni–Zn": 2.41, "Zn–Zn": 2.41, "Ta–Ni": 2.62}, "neighbours": {"Ta": "6 Ni (2 at 2.62 and 4 at 2.66 Å), 2 Ta at 2.71 Å and 6 Zn (4 at 2.91 and 2 at 2.99 Å)", "Ni": "1 Zn at 2.41 Å, 4 Ni (2 at 2.49 and 2 at 2.71 Å) and 6 Ta (2 at 2.62 and 4 at 2.66 Å)", "Zn": "4 Zn (2 at 2.41 and 2 at 2.71 Å), 1 Ni at 2.41 Å and 6 Ta (4 at 2.91 and 2 at 2.99 Å)"}, "lowest_mixture_of_other_formulas": [{"formula": "TaZn2", "space_group": "P6_3/mmc", "share_of_atoms": 0.5, "formation_energy_eV_per_atom": -0.16, "structure_is_from": "the Materials Project"}, {"formula": "TaNi3", "space_group": "I4/mmm", "share_of_atoms": 0.4, "formation_energy_eV_per_atom": -0.341, "structure_is_from": "the Materials Project"}, {"formula": "Ta2Ni", "space_group": "I4/mcm", "share_of_atoms": 0.1, "formation_energy_eV_per_atom": -0.253, "structure_is_from": "the Materials Project"}], "energy_above_that_mixture_meV_per_atom": 70}, "structure": {"cell": {"a": 4.208, "b": 2.705, "c": 7.314}, "sites": [["Ta", "2e", 0.25, 0, 0.2158], ["Ni", "2f", 0.25, 0.5, 0.9095], ["Zn", "2f", 0.25, 0.5, 0.5801]], "relaxed_in": "r²SCAN", "before_relaxation": {"source": "a calculated one from the Alexandria database", "space_group": "Pmma", "cell": {"a": 4.241, "b": 2.741, "c": 7.388}, "sites": [["Ta", "2e", 0.25, 0, 0.2157], ["Ni", "2f", 0.25, 0.5, 0.91], ["Zn", "2f", 0.25, 0.5, 0.5806]]}}, "notes_on_the_results": {"notes": ["No lower state came from starting with parallel or opposed spins."]}, "run_times": {"relaxation_and_ground_state": ["The learned potential PET-OMat, first guess at the structure, which DFT may not use (6 atoms): 11 s on 4 vCPUs (AMD EPYC).", "r²SCAN single point, 12 runs: from 5 s (6 atoms, 400 k-points, light settings) to 19 s (12 atoms, 200 k-points, spin-polarised, light settings) on 4 vCPUs, summing to 2.5 min.", "r²SCAN single point (12 atoms, 216 k-points, spin-polarised, light settings): 21 s on 16 vCPUs (Intel Xeon).", "r²SCAN relaxation (6 atoms, 440 k-points, 6 steps): 19 s on 4 vCPUs (Intel Xeon).", "r²SCAN relaxation (6 atoms, 1,040 k-points, 5 steps): 14 s on 16 vCPUs (Intel Xeon).", "r²SCAN single point with band energies (6 atoms, 504 k-points, bands at 410 k-points): 9 s on 16 vCPUs (Intel Xeon).", "r²SCAN single point with density of states (6 atoms, 264 k-points, 2,112-point k-mesh for the density of states): 17 s on 4 vCPUs (Intel Xeon).", "r²SCAN+SOC single point with density of states (6 atoms, 264 k-points, 2,112-point k-mesh for the density of states): 46 s on 16 vCPUs (Intel Xeon).", "Together these used 37 vCPU-minutes."]}}